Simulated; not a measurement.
{"material": "amorphous SiO₂/largely crystalline HfO₂ with an oxide layer of 75% Mo and 25% In", "family": "dipole layers between amorphous silica and largely crystalline hafnia", "design": {"dopant": "Mo", "codopant": "In", "share": 25}, "added_cations_1e14_per_cm2": {"In": 1.81, "Mo": 5.44}, "method": "Learned potentials made this structure. NEP89 quenched the two films, and PET-MAD relaxed them, and then, with every mass set to 25 u, melted the middle of the stack at 5000 K, held it at 3200 K for 4.5 ps, cooled it to 1400 K in 9 ps and then to 100 K, and relaxed it. r²SCAN at 500 eV (PAW, Γ point, dipole correction) then relaxed it for up to 12 steps, towards 0.12 eV/Å. Atoms tagged 0 stayed where the potentials put them, and those tagged 2 moved as one body. The undoped stacks' and crystalline oxides' values were calculated beforehand in the DFT code, with the same PAW files. A threshold shift is the vacuum step of a blank, which is the same stack with a layer of HfO₂, less this stack's.", "check_against_measurements": "This method missed its check: for six elements, differences between mean shifts were 0.32 V off, where 0.25 was allowed and predicting no change gives 0.44. That supports a large change's direction, and not its size. The other quantities are unchecked. No measured shift was compared for In. No measured shift was compared for Mo.", "limits": "There is no silicon channel, gate metal or fixed charge, and the layer was put at the interface by hand. The potentials have no explicit long-range electrostatics. PET-MAD's energies favour large dipoles more than r²SCAN's do, so it probably exaggerates differences between layers. The slab's free faces can set its gap. The melt's height is fixed by an assumed volume for each oxide, which the added thickness mostly repeats.", "note": "This is one small glass. Its step scatters from glass to glass by 0.6 to 1.2 V, depending on the layer, so only the mean of many is a prediction. A state's shares are as the DFT code divides it among the atoms, and another division would give other shares.", "zero_of_the_shifts": "The blank only adds HfO₂ to HfO₂, which should shift nothing, yet its vacuum step lies 0.26 ± 0.05 V from that of the stack with no layer, for an unknown cause. So the zero of these shifts is unsure by about that much, and those from the blank were mostly more negative than the measured ones.", "threshold_shift_of_all_cells_V": {"mean": -0.289, "standard_error": 0.073, "cells": 125, "mean_from_the_stack_with_no_layer": -0.028}, "r2SCAN": {"vacuum_step_hafnia_less_silica_eV": -0.524, "slab_gap_eV": 2.348, "highest_filled_state_shares": {"O": 0.96, "Si": 0.0, "Hf": 0.04, "Mo": 0.0, "In": 0.0}, "lowest_empty_state_shares": {"O": 0.36, "Si": 0.0, "Hf": 0.03, "Mo": 0.55, "In": 0.04}, "threshold_shift_V": -1.252, "largest_force_left_eV_per_angstrom": 0.12, "dopants": {"In": {"effective_coordination_number": 4.43, "oxygen_bond_angstrom": 2.111, "share_of_its_oxygens_on_Si": 0.11, "share_of_its_oxygens_on_Hf": 0.44}, "Mo": {"effective_coordination_number": 4.09, "oxygen_bond_angstrom": 1.796, "share_of_its_oxygens_on_Si": 0.19, "share_of_its_oxygens_on_Hf": 0.42}}, "Si_O_Si_bridges": 44, "oxygens_on_one_Si": 8, "O_O_bonds": 0}, "structure_from_the_learned_potentials": {"cell_angstrom": [10.5, 10.5, 31.0], "elements": "O O Si O Si Si Si O O O O Si O O O O O O O Si O Si O Si O Si Si O O Si O Si O O O O O Si O O Si O Si Si O O Si O O O O Si Si O O O Si O Si O O O O O O O O Si O Si Si O O O O O Hf O O Hf Hf Hf O O Hf O O O O O Hf O O Hf Hf Hf Hf O O O O O Hf O Hf O O O Hf O O O O O O O Hf Hf Hf Hf Hf O Hf Hf O O O O O O Hf O O Hf O O O Hf O O Hf O O O O O O Mo O Mo O O O O O O Mo O O Mo O O O Mo O O O O O Mo O In In", "tags": "10101110010010010110101010010010010000111011101000000100111001110110001011212111111121122221121212111121122121122222111111212111111121111221111111111111111111111111111111111", "positions_angstrom": [[4.105, 1.501, 10.129], [4.858, 1.587, 7.771], [4.855, 6.735, 9.656], [4.294, 5.002, 6.85], [0.139, 4.052, 11.548], [5.113, 2.399, 11.1], [3.013, 0.025, 15.982], [9.667, 4.363, 6.254], [8.791, 8.791, 8.397], [8.238, 1.323, 12.216], [9.619, 6.216, 7.917], [8.195, 3.984, 6.875], [3.696, 5.992, 10.505], [8.882, 0.385, 5.303], [7.023, 5.058, 6.518], [1.524, 4.257, 10.662], [2.601, 3.229, 6.038], [5.158, 1.684, 12.581], [9.442, 3.257, 10.765], [2.325, 1.642, 6.139], [9.761, 9.743, 12.448], [7.65, 1.052, 6.148], [3.298, 1.175, 17.044], [9.894, 7.629, 8.654], [3.992, 0.348, 14.688], [5.708, 5.776, 7.106], [1.197, 8.036, 6.378], [0.587, 3.339, 12.94], [0.794, 8.129, 7.975], [0.125, 5.529, 6.823], [7.958, 7.239, 12.119], [8.999, 10.402, 8.403], [2.305, 1.253, 7.742], [1.751, 4.587, 15.107], [0.942, 1.291, 5.396], [7.701, 0.554, 7.7], [5.988, 5.991, 8.694], [3.509, 1.893, 8.649], [5.707, 7.659, 10.658], [0.647, 8.074, 14.512], [3.007, 4.739, 11.228], [0.524, 9.231, 5.525], [6.742, 8.233, 11.741], [4.306, 1.808, 14.004], [10.483, 2.195, 17.046], [8.339, 3.732, 8.471], [1.959, 3.839, 13.708], [3.242, 3.494, 8.658], [4.696, 9.592, 7.215], [5.389, 7.23, 6.445], [7.774, 2.646, 6.096], [4.857, 0.524, 6.513], [4.173, 8.086, 7.122], [7.876, 5.265, 10.526], [3.883, 7.493, 8.616], [3.593, 0.827, 5.53], [8.001, 3.708, 10.067], [9.764, 9.138, 17.291], [8.912, 6.324, 11.202], [1.544, 5.079, 7.483], [6.196, 0.616, 5.615], [7.852, 3.316, 14.399], [2.648, 5.021, 12.791], [9.78, 7.3, 10.226], [0.556, 6.672, 5.757], [9.248, 0.351, 9.95], [1.455, 0.01, 15.425], [10.387, 0.167, 5.883], [2.803, 8.039, 6.262], [2.924, 4.26, 7.253], [8.715, 10.46, 11.431], [10.269, 0.291, 7.493], [7.362, 9.604, 21.143], [8.433, 0.991, 22.886], [6.072, 4.564, 23.874], [8.575, 1.375, 19.101], [1.797, 6.31, 24.85], [2.51, 6.472, 22.982], [1.417, 4.784, 17.635], [3.4, 4.603, 18.218], [1.705, 2.721, 21.116], [3.67, 1.31, 19.001], [9.309, 4.31, 18.697], [8.522, 8.181, 22.886], [9.482, 1.061, 24.628], [4.773, 3.092, 18.716], [7.828, 7.904, 19.179], [6.07, 1.063, 23.881], [8.268, 2.811, 24.975], [3.126, 8.062, 24.812], [6.96, 6.316, 23.255], [5.376, 5.167, 17.253], [1.723, 8.111, 18.987], [1.797, 9.807, 24.854], [4.04, 8.091, 22.958], [6.96, 2.812, 23.256], [1.555, 9.851, 21.0], [8.266, 6.306, 24.971], [7.706, 6.392, 21.359], [3.15, 6.585, 17.031], [2.586, 2.717, 23.021], [0.647, 1.002, 21.766], [9.484, 4.562, 24.615], [7.591, 2.713, 21.151], [6.238, 9.422, 19.438], [3.122, 1.059, 24.801], [0.045, 2.803, 23.912], [4.979, 6.294, 22.412], [6.96, 9.813, 23.259], [8.501, 4.478, 22.851], [6.994, 4.648, 19.587], [8.265, 9.807, 24.981], [0.044, 6.309, 23.915], [0.044, 9.807, 23.924], [6.069, 8.063, 23.882], [0.757, 4.556, 25.688], [4.005, 4.567, 22.959], [4.075, 1.05, 22.983], [6.814, 2.598, 19.068], [8.774, 4.663, 20.766], [6.369, 4.023, 15.772], [2.398, 3.013, 19.241], [9.482, 8.062, 24.624], [9.078, 8.02, 20.921], [3.124, 4.563, 24.8], [9.919, 9.881, 20.232], [1.646, 0.374, 19.171], [2.557, 9.856, 22.985], [3.182, 1.093, 21.049], [5.061, 2.838, 15.012], [6.656, 6.245, 18.483], [5.037, 9.821, 22.391], [0.757, 1.062, 25.697], [9.228, 1.255, 21.027], [8.207, 8.814, 15.111], [3.58, 7.302, 14.213], [5.747, 0.902, 19.477], [1.796, 2.808, 24.848], [0.756, 8.056, 25.696], [0.568, 8.162, 21.595], [1.787, 6.56, 21.014], [5.008, 2.852, 22.402], [7.006, 0.702, 14.74], [3.096, 8.2, 21.091], [5.236, 7.567, 18.97], [5.939, 8.472, 13.134], [9.798, 0.881, 14.501], [5.315, 7.382, 14.483], [7.816, 6.735, 16.888], [8.144, 8.562, 16.785], [7.208, 2.987, 17.168], [1.833, 9.983, 12.892], [6.624, 2.847, 10.495], [4.104, 9.637, 18.903], [10.028, 5.492, 12.011], [6.025, 5.76, 14.498], [10.337, 3.967, 17.298], [2.856, 2.499, 13.74], [6.992, 9.747, 17.545], [0.549, 9.782, 13.931], [3.207, 6.088, 19.465], [5.606, 8.088, 15.998], [2.437, 4.604, 21.444], [3.324, 7.994, 18.331], [10.215, 3.111, 20.874], [9.581, 4.733, 15.978], [7.355, 9.612, 11.205], [4.252, 3.729, 11.294], [3.07, 9.017, 16.668], [8.228, 1.608, 14.036], [10.224, 6.109, 20.57], [10.316, 0.437, 18.205], [1.94, 6.61, 15.309]]}, "structure_after_r2SCAN": {"cell_angstrom": [10.5, 10.5, 31.0], "elements": "O O Si O Si Si Si O O O O Si O O O O O O O Si O Si O Si O Si Si O O Si O Si O O O O O Si O O Si O Si Si O O Si O O O O Si Si O O O Si O Si O O O O O O O O Si O Si Si O O O O O Hf O O Hf Hf Hf O O Hf O O O O O Hf O O Hf Hf Hf Hf O O O O O Hf O Hf O O O Hf O O O O O O O Hf Hf Hf Hf Hf O Hf Hf O O O O O O Hf O O Hf O O O Hf O O Hf O O O O O O Mo O Mo O O O O O O Mo O O Mo O O O Mo O O O O O Mo O In In", "tags": "10101110010010010110101010010010010000111011101000000100111001110110001011212111111121122221121212111121122121122222111111212111111121111221111111111111111111111111111111111", "positions_angstrom": [[4.109, 1.505, 10.124], [4.858, 1.587, 7.771], [4.863, 6.744, 9.657], [4.294, 5.002, 6.85], [0.154, 4.073, 11.556], [5.129, 2.418, 11.075], [3.037, 0.178, 15.942], [9.667, 4.363, 6.254], [8.791, 8.791, 8.397], [8.233, 1.32, 12.187], [9.619, 6.216, 7.917], [8.195, 3.984, 6.875], [3.702, 6.003, 10.491], [8.882, 0.385, 5.303], [7.023, 5.058, 6.518], [1.529, 4.269, 10.655], [2.601, 3.229, 6.038], [5.201, 1.732, 12.559], [9.457, 3.278, 10.77], [2.325, 1.642, 6.139], [9.808, 9.764, 12.41], [7.65, 1.052, 6.148], [3.279, 1.373, 16.969], [9.894, 7.629, 8.654], [4.06, 0.447, 14.677], [5.708, 5.776, 7.106], [1.197, 8.036, 6.378], [0.609, 3.376, 12.95], [0.794, 8.129, 7.975], [0.125, 5.529, 6.823], [7.96, 7.248, 12.117], [8.999, 10.402, 8.403], [2.305, 1.253, 7.742], [1.826, 4.635, 15.103], [0.942, 1.291, 5.396], [7.701, 0.554, 7.7], [5.988, 5.991, 8.694], [3.509, 1.893, 8.649], [5.721, 7.665, 10.654], [0.73, 8.152, 14.512], [3.015, 4.749, 11.21], [0.524, 9.231, 5.525], [6.762, 8.257, 11.723], [4.358, 1.896, 13.978], [10.504, 2.483, 17.041], [8.339, 3.732, 8.471], [1.991, 3.881, 13.703], [3.242, 3.494, 8.658], [4.696, 9.592, 7.215], [5.389, 7.23, 6.445], [7.774, 2.646, 6.096], [4.857, 0.524, 6.513], [4.173, 8.086, 7.122], [7.896, 5.282, 10.515], [3.883, 7.493, 8.616], [3.593, 0.827, 5.53], [8.017, 3.723, 10.068], [9.814, 9.403, 17.256], [8.923, 6.338, 11.206], [1.544, 5.079, 7.483], [6.196, 0.616, 5.615], [7.91, 3.38, 14.328], [2.669, 5.046, 12.764], [9.792, 7.31, 10.225], [0.556, 6.672, 5.757], [9.275, 0.376, 9.931], [1.488, 0.141, 15.367], [10.387, 0.167, 5.883], [2.803, 8.039, 6.262], [2.924, 4.26, 7.253], [8.749, 10.469, 11.413], [10.269, 0.291, 7.493], [7.284, 9.909, 21.045], [8.353, 1.332, 22.804], [5.99, 4.925, 23.794], [8.523, 1.674, 19.052], [1.715, 6.671, 24.771], [2.438, 6.822, 22.901], [1.386, 5.181, 17.54], [3.381, 4.906, 18.154], [1.65, 3.075, 21.033], [3.611, 1.6, 18.924], [9.319, 4.638, 18.615], [8.441, 8.536, 22.81], [9.4, 1.422, 24.549], [4.731, 3.388, 18.658], [7.825, 8.201, 19.076], [5.988, 1.424, 23.801], [8.186, 3.172, 24.895], [3.044, 8.423, 24.732], [6.878, 6.677, 23.176], [5.433, 5.388, 17.112], [1.674, 8.318, 18.902], [1.715, 10.168, 24.774], [3.97, 8.452, 22.89], [6.878, 3.174, 23.176], [1.487, 10.187, 20.966], [8.184, 6.667, 24.891], [7.641, 6.73, 21.285], [3.231, 6.793, 17.015], [2.519, 3.09, 22.945], [0.594, 1.362, 21.699], [9.402, 4.923, 24.536], [7.523, 3.043, 21.073], [6.224, 9.708, 19.315], [3.04, 1.421, 24.722], [-0.037, 3.165, 23.832], [4.908, 6.656, 22.333], [6.878, 10.175, 23.179], [8.412, 4.82, 22.771], [6.981, 4.955, 19.476], [8.184, 10.169, 24.902], [-0.038, 6.67, 23.835], [-0.038, 10.168, 23.844], [5.988, 8.424, 23.803], [0.675, 4.918, 25.609], [3.932, 4.93, 22.888], [4.002, 1.416, 22.912], [6.76, 2.879, 19.017], [8.719, 5.012, 20.69], [6.43, 4.165, 15.681], [2.325, 3.328, 19.132], [9.4, 8.423, 24.544], [9.014, 8.355, 20.848], [3.042, 4.924, 24.721], [9.866, 10.228, 20.189], [1.617, 0.646, 19.117], [2.488, 10.205, 22.907], [3.128, 1.453, 20.974], [5.107, 2.977, 14.932], [6.649, 6.512, 18.334], [4.957, 10.184, 22.329], [0.675, 1.423, 25.618], [9.182, 1.614, 20.976], [8.307, 8.99, 15.066], [3.672, 7.256, 14.236], [5.687, 1.176, 19.358], [1.714, 3.17, 24.769], [0.674, 8.417, 25.616], [0.5, 8.497, 21.538], [1.718, 6.9, 20.929], [4.942, 3.215, 22.315], [7.015, 0.802, 14.735], [3.032, 8.541, 20.993], [5.245, 7.836, 18.877], [5.963, 8.568, 13.103], [9.814, 0.92, 14.463], [5.396, 7.471, 14.474], [7.945, 6.968, 16.854], [8.207, 8.8, 16.751], [7.227, 3.188, 17.116], [1.877, 10.038, 12.86], [6.637, 2.868, 10.472], [4.048, 9.9, 18.859], [10.039, 5.511, 12.012], [6.223, 5.906, 14.425], [10.341, 4.259, 17.227], [2.894, 2.545, 13.695], [7.028, 10.015, 17.451], [0.596, 9.845, 13.906], [3.229, 6.391, 19.429], [5.71, 8.207, 15.974], [2.372, 4.954, 21.342], [3.322, 8.245, 18.343], [10.158, 3.474, 20.824], [9.56, 4.944, 15.876], [7.408, 9.602, 11.144], [4.264, 3.745, 11.252], [3.128, 9.186, 16.625], [8.251, 1.662, 14.0], [10.163, 6.445, 20.503], [10.265, 0.722, 18.176], [1.979, 6.674, 15.353]]}, "run_times": ["melt and quench of 2 cells with the learned potential PET-MAD, 64 runs (173 atoms): 3,303 to 6,552 s each on 4 vCPUs (AMD EPYC).", "r²SCAN relaxation, 128 runs (173 atoms): 122 to 1,024 s each on 16 vCPUs (AMD EPYC, Intel Xeon).", "HSE06 single point, 3 runs (173 atoms): 577 to 1,211 s each on 16 vCPUs (AMD EPYC, Intel Xeon)."]}